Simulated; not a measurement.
{"formula": "Pd8SnAs2", "space_group": "C2/m", "property": "orbital make-up of the electronic states", "method": {"name": "r²SCAN, with Löwdin's projections of the states", "program": "our DFT code", "known_error": "In our tests on 61 crystals, our DFT code and VASP agreed within 0.05 eV on a centre and 1 point on a share nine times in ten, but another choice of orbitals often changes a share by 10 to 60% of itself, and typically moves a centre by 0.1 eV, or by 0.3 for an early metal's d and 0.7 for a metal's p."}, "notes": ["Our DFT code projects the states on free atoms' orbitals, made orthogonal by Löwdin's method, and our own script averages over energy, so counts and shares are approximate.", "A shell's centre is the mean energy of the middle 80% of its filled states, over all its element's atoms, and its marks are the means around their 10% and 90% points. Its count includes its share of the bonds, so a formally empty shell has one too.", "Energies are from the Fermi level, and states are counted down to −12 eV, or −17 for Sn 5s, Sn 5p, As 4s and As 4p. A shell may have gaps between its marks, so its centre is a mean and needn't be a level. Weight in a distant band can pull a mark far out, and the centre too.", "Densities of states are of both spins, and are converged to about 5%, except beside narrow peaks and in dips. Those at the Fermi level are averaged over about 0.1 eV, so beside a steep edge they take in its tail.", "The rest of the states lies in shells that aren't named, such as most elements' outer s, or in no orbital, as between the atoms. Most metals' empty p shells aren't projected on, so their neighbours' counts and shares take in part of that weight.", "These states are calculated without spin–orbit coupling, which would split Sn 5p."], "caution": "The crystal's structure or ground state is in some doubt; see the notes after the results.", "structure": {"cell": {"a": 7.48, "b": 11.078, "c": 4.465, "beta": 106.53}, "sites": [["Pd", "4g", 0, 0.2399, 0], ["Pd", "4i", 0.3753, 0, 0.1705], ["Pd", "8j", 0.1946, 0.127, 0.5928], ["Sn", "2a", 0, 0, 0], ["As", "4h", 0, 0.3231, 0.5]], "relaxed_in": "r²SCAN", "starting_structure": "a calculated one from the Alexandria database"}, "values": {"filled_shells": {"Pd 4d": {"electrons_per_atom": 9.3, "centre_eV": -3.03, "lower_mark_eV": -5.1, "upper_mark_eV": -1.4}, "Sn 5s": {"electrons_per_atom": 1.4, "centre_eV": -8.17, "lower_mark_eV": -9.1, "upper_mark_eV": -2.2}, "Sn 5p": {"electrons_per_atom": 2.6, "centre_eV": -3.79, "lower_mark_eV": -5.7, "upper_mark_eV": -0.6}, "As 4s": {"electrons_per_atom": 1.6, "centre_eV": -12.43, "lower_mark_eV": -13.1, "upper_mark_eV": -5.2}, "As 4p": {"electrons_per_atom": 3.4, "centre_eV": -5.09, "lower_mark_eV": -6.7, "upper_mark_eV": -1.0}}, "states_at_the_fermi_level_per_eV_per_atom": 0.42, "mean_states_per_eV_per_atom_in_ranges_from_the_fermi_level": {"−1.5 to 0 eV": 0.66, "−0.3 to 0 eV": 0.4, "0 to 0.3 eV": 0.39, "0 to 1.5 eV": 0.35}, "shares_at_the_fermi_level_percent": {"Pd 4d": 51, "As 4p": 18, "Sn 5p": 13, "As 4s": 3, "Sn 5s": 2, "the rest": 13}, "states_at_the_fermi_level_per_eV_per_atom_of_its_element": {"Pd 4d": 0.29, "Sn 5s": 0.069, "Sn 5p": 0.58, "As 4s": 0.069, "As 4p": 0.42}}, "ground_state": {"method": "r²SCAN", "program": "our DFT code", "energy_above_hull_meV_per_atom": 40, "magnetic_order": "none"}, "notes_on_the_results": {"notes": ["Within 1.5 eV of the Fermi level the density of states, per eV and atom and averaged over about 0.1 eV, is highest (1.39) at −1.25 eV. Within 1.5 eV of the Fermi level it is lowest (0.30) at +0.45 eV.", "The remaining notes are on the crystal's structure and ground state.", "Another structure of this formula, one from Alexandria in space group P-1, lies 20 meV per atom below the crystal."]}, "run_times": {"this_property": ["Our DFT code, r²SCAN single point with density of states (11 atoms, 288 k-points, 1,815-point k-mesh for the density of states): 96 s on 16 vCPUs (Intel Xeon)."]}}